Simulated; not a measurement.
{"formula": "YInMo2O8", "space_group": "P-3m1", "property": "spin–orbit splittings at the band edges", "method": {"name": "r²SCAN with spin–orbit coupling", "program": "dft", "known_error": "In our tests on 11 semiconductors with no atom heavier than tellurium, r²SCAN's split-off energies were typically 5% under the measured ones (in Carrier and Wei, arXiv:cond-mat/0403409), while its gaps are usually too narrow, and its spin splittings have had only one test against measurement (Sakano et al., arXiv:1205.3005)."}, "notes": ["The bands, and so the gap, were made self-consistent with spin–orbit coupling, with no atom moved.", "The crystal has an inversion, which with time reversal keeps every level twofold, so no band's spins are split.", "The remaining notes are on the crystal's structure and ground state.", "In our tests on oxides, the gap in r²SCAN with a U missed measured ones by 0.5 eV on average, and was about as often too wide as too narrow."], "structure": {"cell": {"a": 5.978, "c": 7.432}, "sites": [["Y", "1a", 0, 0, 0], ["In", "1b", 0, 0, 0.5], ["Mo", "2d", "1/3", "2/3", 0.2643], ["O", "2d", "1/3", "2/3", 0.4956], ["O", "6i", 0.1702, 0.8298, 0.1868]], "relaxed_in": "r²SCAN+U (U = 2.7 eV on Mo)", "starting_structure": "a calculated one from the Open Quantum Materials Database"}, "values": {"r²SCAN_gap_without_the_coupling_eV": 3.28, "r²SCAN_gap_with_the_coupling_eV": 3.27, "valence_top_at": "A", "conduction_bottom_at": "A", "valence_spin_splitting_meV": 0, "valence_spin_splitting_coefficient_α_eV_Å": 0, "conduction_spin_splitting_meV": 0, "conduction_spin_splitting_coefficient_α_eV_Å": 0}, "ground_state": {"method": "r²SCAN+U", "program": "dft", "energy_above_hull_meV_per_atom": 161, "magnetic_order": "none"}, "notes_on_the_results": {"notes": ["Without the coupling, neither edge is a threefold level that lies clear of the other bands, so no split-off energy is given."]}, "run_times": {"this_property": ["r²SCAN single point, 2 runs (12 atoms): 7 s (36 k-points) and 11 s (240 k-points) on 4 vCPUs (AMD EPYC).", "r²SCAN single point with band energies, 3 runs (12 atoms, 36 k-points): from 8 s (bands at 8 k-points) to 11 s (bands at 39 k-points) on 4 vCPUs (AMD EPYC), summing to 27 s.", "r²SCAN+SOC single point with band energies (12 atoms, 36 k-points, with a search for the band edges over many further k-points): 10 s on 16 vCPUs (AMD EPYC).", "Together these used 5.7 vCPU-minutes."]}}